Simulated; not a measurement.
{"formula": "Mg3ZnO4", "space_group": "P-43m", "property": "point defect", "of": {"defect": "interstitial H"}, "method": {"name": "DD-RSH-CAM supercell at one k-point, with the atoms held where r²SCAN left them after a search in PBEsol, and corrected for its size", "program": "VASP 6.6.1, with our DFT code for the band gap and the permittivities, and pydefect 0.10.1 for the correction"}, "notes": ["Charges from +1 to −1 were calculated, in a supercell of 72 atoms whose images lie 10.2 Å apart. There, at one mean-value k-point, away from Γ, VASP relaxed ten defect structures with PBEsol, and then, with r²SCAN, the best at each charge that the defect held. A relaxation stops, often at its first step in the second functional, once it is predicted to gain under 4 meV more in the first or 8 meV in the second, and that gain is counted. One that runs out of steps may have up to 50 meV left. The size correction (after Kumagai and Oba) uses a static permittivity of 6.3.", "VASP then ran DD-RSH-CAM on four of the defect's structures and on the perfect cell, with the atoms held. Those are the states that were stable in r²SCAN or might become so, and the hybrid hasn't tested any other charge. The valence-band top is the perfect cell's highest level, moved by r²SCAN's step from its k-point to the true top, and the gap of 6.5 eV is DD-RSH-CAM's by our DFT code. DD-RSH-CAM's share of exact exchange falls from 100% at short range to 32% at long range, which is the inverse of the crystal's electronic permittivity, and is half way between at 0.4 Å.", "Only its likeliest places were calculated, so a lower one may have been missed. Only the nearest neighbours are listed, so longer bonds may be left out.", "In our tests on nine oxides of Zn, Cd or main-group metals, DD-RSH-CAM's gap was always wider than the measured one, by 0.7 eV on average. So this gap may be too wide, and levels may lie nearer one edge or both than is given.", "The remaining notes are on the crystal's structure and ground state.", "The gap in r²SCAN is typically 20 to 30% too narrow, by our tests."], "caution": "Some of these results are doubtful; see the notes after them.", "structure": {"cell": {"a": 4.557}, "sites": [["Mg", "3c", 0, 0.5, 0.5], ["Zn", "1a", 0, 0, 0], ["O", "4e", 0.2518, 0.2518, 0.2518]], "relaxed_in": "r²SCAN", "starting_structure": "a calculated one from the Alexandria database"}, "values": {"host_band_gap_eV": 6.49, "stable_charges": [1, -1], "transition_levels": [{"charges": "+1/-1", "above_valence_band_eV": 5.42, "below_conduction_band_eV": 1.07}]}, "ground_state": {"method": "r²SCAN", "program": "our DFT code", "energy_above_hull_meV_per_atom": 107, "magnetic_order": "none"}, "notes_on_the_results": {"notes": ["As the Fermi level rises through the gap, the defect's charge goes from +1 to −1. (+1/−1) lies 5.42 eV above the valence-band top and 1.07 eV below the conduction-band bottom. It takes more than one electron at once (negative U), and there the charge 0 lies 0.60 eV higher.", "Counting from the valence-band top, the study from r²SCAN's energies, in HSE06's gap of 4.5 eV, has (+1/0) at 3.66 eV; (0/−1) unsettled at 3.98 eV. That puts (+1/0) 0.80 eV below HSE06's conduction-band bottom. That study's energy at a charge of 0 isn't plain r²SCAN's, whose self-interaction tends to spread a carrier. The trapped electron's energy is taken from its orbital, as calculated in the same structure without that carrier. Not all of that study's levels are settled.", "At a charge of +1, it has 1 O at 0.98 Å. At a charge of −1, it has 1 Zn at 1.74 Å and 3 Mg at 1.87 Å.", "With self-interaction taken out, the study in r²SCAN traps an electron 0.80 eV from the conduction-band bottom, at a charge of 0. Methods can differ by half an eV or more on such a carrier, even on one structure.", "The remaining notes are on the crystal's structure and ground state.", "Another structure of this formula, one from the Materials Project in space group Pm-3m, lies 85 meV per atom below the crystal."], "on_the_method": {"known_error": "This sort of defect wasn't checked systematically, but donors' levels deeper than 0.1 eV were 0.4 eV from measured ones on average, and anion vacancies' 0.2 eV."}}, "run_times": {"this_property": ["Our DFT code, r²SCAN DFPT permittivity and Born charges with their ground state (8 atoms, 5×5×5 k-mesh, further k-points of its own for the field's response): 13 s on 4 vCPUs (AMD EPYC).", "Our DFT code, RPA@r²SCAN dielectric matrix at one q-point with its ground state (8 atoms, 4 k-points, 850 empty bands, 150 eV screening cutoff): 11 s on 4 vCPUs (AMD EPYC).", "Our DFT code, DD-RSH-CAM single point (8 atoms, 54 k-points): 9 s on 16 vCPUs (AMD EPYC).", "Our DFT code, DD-RSH-CAM's screened stand-in single point with band energies (8 atoms, 54 k-points, bands at 1 k-point): 12 s on 16 vCPUs (AMD EPYC).", "Our DFT code, r²SCAN single point (8 atoms, 5×5×5 k-mesh): 5 s on 4 vCPUs (AMD EPYC).", "Our DFT code, HSE06 single point with band energies (8 atoms, 54 k-points, bands at 1 k-point): 9 s on 16 vCPUs (AMD EPYC).", "Our DFT code, r²SCAN single point with band energies (8 atoms, 256 k-points, bands at 4 k-points): 7 s on 4 vCPUs (AMD EPYC).", "Our DFT code, r²SCAN DFPT Γ-point phonons, permittivity and Born charges with their ground state (8 atoms, 5×5×5 k-mesh, further k-points of its own for the field's response): 24 s on 4 vCPUs (AMD EPYC).", "pydefect, finite-size charge corrections, 15 runs: 2 to 3 s each on 4 vCPUs (AMD EPYC), summing to 38 s.", "Its runs, timed or not, include those on the perfect crystal, and the semilocal search for the defect's structures."]}}